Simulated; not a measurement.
{"formula": "Ni2Si(P2O7)2", "space_group": "C2/c", "property": "infrared spectrum", "method": {"name": "r²SCAN+U (U = 2.4 eV on Ni), from the harmonic vibrations at Γ and the Born charges, with those charges from Berry phases, and with the electronic permittivity in HSE06", "program": "dft", "known_error": "In our tests of r²SCAN on 200 measured infrared and Raman lines of 41 crystals, half of the frequencies were within 1.6% and nine in ten within 7%, soft ones worst, but no intensity was compared with a measurement; none of those tests was on a magnet."}, "notes": ["In our tests HSE06's electronic permittivity was 5% below the measured one in MnO, and 7 to 25% below PBEsol+U's in four oxides.", "By symmetry, the optical modes are 31Ag + 32Bg, seen in Raman spectra alone; and 30Au + 30Bu, seen in infrared spectra alone.", "Only a few kinds of bond are examined in naming a mode's motion, so it may also stretch others.", "The lines are at their harmonic, transverse frequencies. Stability away from Γ wasn't calculated. Intensities are areas, averaged over directions and for a mole of the formula as it's written. A relative one has the largest as 100, and is null where symmetry forbids the line. Brackets give the direction of the field that is absorbed. Only the main shares of the kinetic energy are given.", "The remaining notes are on the crystal's structure and ground state.", "In our tests on oxides of divalent Mn or Ni, the gap in r²SCAN with a U was mostly too narrow, by up to 1.8 eV.", "r²SCAN+U can choose the wrong magnetic order, or give one to a crystal that really has none."], "caution": "Some of these results are doubtful; see the notes after them.", "values": {"infrared_active_lines": 60, "strongest_line_cm-1": 975, "its_intensity_km_per_mol": 2972, "total_intensity_km_per_mol": 16473, "highest_polar_longitudinal_frequency_cm-1": 1321, "lines": [{"frequency_cm-1": 56, "symmetry": "Bg", "relative_intensity": null, "raman_active": true, "kinetic_energy": "O 61%, Ni 21%, P 16%"}, {"frequency_cm-1": 88, "symmetry": "Bu (⊥ b)", "relative_intensity": 0, "raman_active": false, "kinetic_energy": "O 48%, Ni 29%, P 22%"}, {"frequency_cm-1": 99, "symmetry": "Ag", "relative_intensity": null, "raman_active": true, "kinetic_energy": "O 52%, Ni 21%, P 17%"}, {"frequency_cm-1": 99, "symmetry": "Au (∥ b)", "relative_intensity": 0, "raman_active": false, "kinetic_energy": "O 78%"}, {"frequency_cm-1": 108, "symmetry": "Ag", "relative_intensity": null, "raman_active": true, "kinetic_energy": "O 62%, P 25%"}, {"frequency_cm-1": 111, "symmetry": "Au (∥ b)", "relative_intensity": 0, "raman_active": false, "kinetic_energy": "O 46%, Ni 37%"}, {"frequency_cm-1": 112, "symmetry": "Bg", "relative_intensity": null, "raman_active": true, "kinetic_energy": "O 61%, Ni 18%, P 17%"}, {"frequency_cm-1": 120, "symmetry": "Ag", "relative_intensity": null, "raman_active": true, "kinetic_energy": "O 54%, Ni 29%"}, {"frequency_cm-1": 121, "symmetry": "Bg", "relative_intensity": null, "raman_active": true, "kinetic_energy": "O 62%, P 26%"}, {"frequency_cm-1": 126, "symmetry": "Bu (⊥ b)", "relative_intensity": 0, "raman_active": false, "kinetic_energy": "O 84%"}, {"frequency_cm-1": 138, "symmetry": "Bu (⊥ b)", "relative_intensity": 0, "raman_active": false, "kinetic_energy": "O 72%"}, {"frequency_cm-1": 145, "symmetry": "Bg", "relative_intensity": null, "raman_active": true, "kinetic_energy": "O 49%, Ni 27%, P 20%"}, {"frequency_cm-1": 147, "symmetry": "Au (∥ b)", "relative_intensity": 0, "raman_active": false, "kinetic_energy": "Ni 68%, O 27%"}, {"frequency_cm-1": 153, "symmetry": "Bg", "relative_intensity": null, "raman_active": true, "kinetic_energy": "O 65%, Ni 24%"}, {"frequency_cm-1": 155, "symmetry": "Bu (⊥ b)", "relative_intensity": 2, "raman_active": false, "kinetic_energy": "Ni 47%, O 34%, P 17%"}, {"frequency_cm-1": 164, "symmetry": "Au (∥ b)", "relative_intensity": 0, "raman_active": false, "kinetic_energy": "O 61%, P 19%, Ni 17%"}, {"frequency_cm-1": 164, "symmetry": "Bg", "relative_intensity": null, "raman_active": true, "kinetic_energy": "O 52%, P 23%, Ni 23%"}, {"frequency_cm-1": 166, "symmetry": "Ag", "relative_intensity": null, "raman_active": true, "kinetic_energy": "O 48%, Ni 33%, P 19%"}, {"frequency_cm-1": 172, "symmetry": "Ag", "relative_intensity": null, "raman_active": true, "kinetic_energy": "O 57%, Ni 40%"}, {"frequency_cm-1": 183, "symmetry": "Bu (⊥ b)", "relative_intensity": 0, "raman_active": false, "kinetic_energy": "O 77%"}, {"frequency_cm-1": 185, "symmetry": "Ag", "relative_intensity": null, "raman_active": true, "kinetic_energy": "O 74%, P 19%"}, {"frequency_cm-1": 186, "symmetry": "Bg", "relative_intensity": null, "raman_active": true, "kinetic_energy": "O 63%, Ni 31%"}, {"frequency_cm-1": 186, "symmetry": "Au (∥ b)", "relative_intensity": 0, "raman_active": false, "kinetic_energy": "O 78%, P 17%"}, {"frequency_cm-1": 200, "symmetry": "Au (∥ b)", "relative_intensity": 3, "raman_active": false, "kinetic_energy": "O 59%, Ni 25%, P 15%"}, {"frequency_cm-1": 200, "symmetry": "Ag", "relative_intensity": null, "raman_active": true, "kinetic_energy": "Ni 56%, O 39%"}, {"frequency_cm-1": 203, "symmetry": "Bg", "relative_intensity": null, "raman_active": true, "kinetic_energy": "O 68%, Ni 18%"}, {"frequency_cm-1": 212, "symmetry": "Ag", "relative_intensity": null, "raman_active": true, "kinetic_energy": "O 62%, Ni 31%"}, {"frequency_cm-1": 220, "symmetry": "Ag", "relative_intensity": null, "raman_active": true, "kinetic_energy": "O 78%, P 20%"}, {"frequency_cm-1": 220, "symmetry": "Bu (⊥ b)", "relative_intensity": 3, "raman_active": false, "kinetic_energy": "O 49%, Ni 46%"}, {"frequency_cm-1": 223, "symmetry": "Bg", "relative_intensity": null, "raman_active": true, "kinetic_energy": "Ni 47%, O 43%"}, {"frequency_cm-1": 226, "symmetry": "Bu (⊥ b)", "relative_intensity": 1, "raman_active": false, "kinetic_energy": "O 78%, Ni 16%"}, {"frequency_cm-1": 231, "symmetry": "Au (∥ b)", "relative_intensity": 5, "raman_active": false, "kinetic_energy": "O 66%, Ni 28%"}, {"frequency_cm-1": 236, "symmetry": "Au (∥ b)", "relative_intensity": 0, "raman_active": false, "kinetic_energy": "O 72%, P 24%"}, {"frequency_cm-1": 237, "symmetry": "Bg", "relative_intensity": null, "raman_active": true, "kinetic_energy": "O 89%"}, {"frequency_cm-1": 246, "symmetry": "Au (∥ b)", "relative_intensity": 0, "raman_active": false, "kinetic_energy": "O 76%"}, {"frequency_cm-1": 261, "symmetry": "Ag", "relative_intensity": null, "raman_active": true, "kinetic_energy": "O 79%"}, {"frequency_cm-1": 264, "symmetry": "Bu (⊥ b)", "relative_intensity": 2, "raman_active": false, "kinetic_energy": "O 82%"}, {"frequency_cm-1": 267, "symmetry": "Bg", "relative_intensity": null, "raman_active": true, "kinetic_energy": "O 45%, Ni 45%"}, {"frequency_cm-1": 269, "symmetry": "Ag", "relative_intensity": null, "raman_active": true, "kinetic_energy": "O 72%, Ni 21%"}, {"frequency_cm-1": 280, "symmetry": "Bu (⊥ b)", "relative_intensity": 3, "raman_active": false, "kinetic_energy": "O 71%, Ni 24%"}, {"frequency_cm-1": 280, "symmetry": "Au (∥ b)", "relative_intensity": 0, "raman_active": false, "kinetic_energy": "O 70%, Ni 21%"}, {"frequency_cm-1": 295, "symmetry": "Bg", "relative_intensity": null, "raman_active": true, "kinetic_energy": "O 57%, P 17%, Si 15%"}, {"frequency_cm-1": 297, "symmetry": "Ag", "relative_intensity": null, "raman_active": true, "kinetic_energy": "O 63%, Si 15%"}, {"frequency_cm-1": 304, "symmetry": "Au (∥ b)", "relative_intensity": 0, "raman_active": false, "kinetic_energy": "O 70%, Ni 21%"}, {"frequency_cm-1": 305, "symmetry": "Bu (⊥ b)", "relative_intensity": 3, "raman_active": false, "kinetic_energy": "O 60%, Ni 18%"}, {"frequency_cm-1": 323, "symmetry": "Au (∥ b)", "relative_intensity": 0, "raman_active": false, "kinetic_energy": "O 72%"}, {"frequency_cm-1": 325, "symmetry": "Bu (⊥ b)", "relative_intensity": 1, "raman_active": false, "kinetic_energy": "O 70%, P 18%"}, {"frequency_cm-1": 334, "symmetry": "Ag", "relative_intensity": null, "raman_active": true, "kinetic_energy": "O 84%"}, {"frequency_cm-1": 343, "symmetry": "Bg", "relative_intensity": null, "raman_active": true, "kinetic_energy": "O 83%"}, {"frequency_cm-1": 367, "symmetry": "Bg", "relative_intensity": null, "raman_active": true, "kinetic_energy": "O 79%"}, {"frequency_cm-1": 369, "symmetry": "Bu (⊥ b)", "relative_intensity": 4, "raman_active": false, "kinetic_energy": "O 75%"}, {"frequency_cm-1": 371, "symmetry": "Ag", "relative_intensity": null, "raman_active": true, "kinetic_energy": "O 75%, P 16%"}, {"frequency_cm-1": 382, "symmetry": "Au (∥ b)", "relative_intensity": 0, "raman_active": false, "kinetic_energy": "O 86%"}, {"frequency_cm-1": 382, "symmetry": "Bu (⊥ b)", "relative_intensity": 4, "raman_active": false, "kinetic_energy": "O 78%"}, {"frequency_cm-1": 393, "symmetry": "Bg", "relative_intensity": null, "raman_active": true, "kinetic_energy": "O 79%"}, {"frequency_cm-1": 406, "symmetry": "Au (∥ b)", "relative_intensity": 1, "raman_active": false, "kinetic_energy": "O 88%"}, {"frequency_cm-1": 412, "symmetry": "Ag", "relative_intensity": null, "raman_active": true, "kinetic_energy": "O 89%"}, {"frequency_cm-1": 420, "symmetry": "Bg", "relative_intensity": null, "raman_active": true, "kinetic_energy": "O 87%"}, {"frequency_cm-1": 424, "symmetry": "Bu (⊥ b)", "relative_intensity": 10, "raman_active": false, "kinetic_energy": "O 81%"}, {"frequency_cm-1": 437, "symmetry": "Au (∥ b)", "relative_intensity": 1, "raman_active": false, "kinetic_energy": "O 90%"}, {"frequency_cm-1": 443, "symmetry": "Ag", "relative_intensity": null, "raman_active": true, "kinetic_energy": "O 92%"}, {"frequency_cm-1": 452, "symmetry": "Bg", "relative_intensity": null, "raman_active": true, "kinetic_energy": "O 88%"}, {"frequency_cm-1": 457, "symmetry": "Bu (⊥ b)", "relative_intensity": 12, "raman_active": false, "kinetic_energy": "O 78%"}, {"frequency_cm-1": 467, "symmetry": "Ag", "relative_intensity": null, "raman_active": true, "kinetic_energy": "O 79%, P 17%"}, {"frequency_cm-1": 470, "symmetry": "Bg", "relative_intensity": null, "raman_active": true, "kinetic_energy": "O 90%"}, {"frequency_cm-1": 471, "symmetry": "Au (∥ b)", "relative_intensity": 7, "raman_active": false, "kinetic_energy": "O 84%"}, {"frequency_cm-1": 473, "symmetry": "Bu (⊥ b)", "relative_intensity": 21, "raman_active": false, "kinetic_energy": "O 82%"}, {"frequency_cm-1": 493, "symmetry": "Ag", "relative_intensity": null, "raman_active": true, "kinetic_energy": "O 93%"}, {"frequency_cm-1": 504, "symmetry": "Ag", "relative_intensity": null, "raman_active": true, "kinetic_energy": "O 63%, P 35%"}, {"frequency_cm-1": 504, "symmetry": "Bu (⊥ b)", "relative_intensity": 25, "raman_active": false, "kinetic_energy": "O 67%, P 31%"}, {"frequency_cm-1": 511, "symmetry": "Au (∥ b)", "relative_intensity": 0, "raman_active": false, "kinetic_energy": "O 64%, P 36%"}, {"frequency_cm-1": 517, "symmetry": "Bg", "relative_intensity": null, "raman_active": true, "kinetic_energy": "O 71%, P 22%"}, {"frequency_cm-1": 518, "symmetry": "Bu (⊥ b)", "relative_intensity": 5, "raman_active": false, "kinetic_energy": "O 76%, P 19%"}, {"frequency_cm-1": 535, "symmetry": "Au (∥ b)", "relative_intensity": 0, "raman_active": false, "kinetic_energy": "O 79%"}, {"frequency_cm-1": 537, "symmetry": "Bu (⊥ b)", "relative_intensity": 0, "raman_active": false, "kinetic_energy": "O 82%"}, {"frequency_cm-1": 544, "symmetry": "Ag", "relative_intensity": null, "raman_active": true, "kinetic_energy": "O 65%, P 21%"}, {"frequency_cm-1": 550, "symmetry": "Bg", "relative_intensity": null, "raman_active": true, "kinetic_energy": "O 63%, P 25%"}, {"frequency_cm-1": 553, "symmetry": "Au (∥ b)", "relative_intensity": 10, "raman_active": false, "kinetic_energy": "O 73%, P 23%"}, {"frequency_cm-1": 557, "symmetry": "Ag", "relative_intensity": null, "raman_active": true, "kinetic_energy": "O 72%, P 27%"}, {"frequency_cm-1": 562, "symmetry": "Bg", "relative_intensity": null, "raman_active": true, "kinetic_energy": "O 77%, P 21%"}, {"frequency_cm-1": 576, "symmetry": "Bg", "relative_intensity": null, "raman_active": true, "kinetic_energy": "O 76%"}, {"frequency_cm-1": 578, "symmetry": "Bu (⊥ b)", "relative_intensity": 11, "raman_active": false, "kinetic_energy": "O 71%, P 21%"}, {"frequency_cm-1": 580, "symmetry": "Au (∥ b)", "relative_intensity": 0, "raman_active": false, "kinetic_energy": "O 73%, P 19%"}, {"frequency_cm-1": 615, "symmetry": "Au (∥ b)", "relative_intensity": 3, "raman_active": false, "kinetic_energy": "O 59%, P 40%"}, {"frequency_cm-1": 667, "symmetry": "Ag", "relative_intensity": null, "raman_active": true, "kinetic_energy": "O 63%, P 36%"}, {"frequency_cm-1": 708, "symmetry": "Bu (⊥ b)", "relative_intensity": 3, "raman_active": false, "kinetic_energy": "O 51%, P 34%"}, {"frequency_cm-1": 710, "symmetry": "Au (∥ b)", "relative_intensity": 0, "raman_active": false, "kinetic_energy": "O 56%, P 34%"}, {"frequency_cm-1": 732, "symmetry": "Bg", "relative_intensity": null, "raman_active": true, "kinetic_energy": "O 46%, P 33%, Si 21%"}, {"frequency_cm-1": 743, "symmetry": "Ag", "relative_intensity": null, "raman_active": true, "kinetic_energy": "Si 37%, O 34%, P 29%"}, {"frequency_cm-1": 746, "symmetry": "Bg", "relative_intensity": null, "raman_active": true, "kinetic_energy": "P 37%, O 34%, Si 29%"}, {"frequency_cm-1": 747, "symmetry": "Bu (⊥ b)", "relative_intensity": 1, "raman_active": false, "kinetic_energy": "Si 38%, P 33%, O 29%"}, {"frequency_cm-1": 753, "symmetry": "Ag", "relative_intensity": null, "raman_active": true, "kinetic_energy": "P 58%, O 40%"}, {"frequency_cm-1": 792, "symmetry": "Bg", "relative_intensity": null, "raman_active": true, "kinetic_energy": "P 59%, Si 26%"}, {"frequency_cm-1": 793, "symmetry": "Au (∥ b)", "relative_intensity": 6, "raman_active": false, "kinetic_energy": "P 57%, Si 26%, O 17%"}, {"frequency_cm-1": 799, "symmetry": "Bu (⊥ b)", "relative_intensity": 0, "raman_active": false, "kinetic_energy": "P 62%, Si 24%"}, {"frequency_cm-1": 975, "symmetry": "Ag", "relative_intensity": null, "raman_active": true, "kinetic_energy": "O 82%, P 15%", "motion": "stretches P–O"}, {"frequency_cm-1": 975, "symmetry": "Bu (⊥ b)", "relative_intensity": 100, "raman_active": false, "kinetic_energy": "O 81%, P 16%", "motion": "stretches P–O"}, {"frequency_cm-1": 979, "symmetry": "Bg", "relative_intensity": null, "raman_active": true, "kinetic_energy": "O 81%, P 16%", "motion": "stretches P–O"}, {"frequency_cm-1": 1037, "symmetry": "Au (∥ b)", "relative_intensity": 5, "raman_active": false, "kinetic_energy": "O 73%, P 27%", "motion": "stretches P–O"}, {"frequency_cm-1": 1039, "symmetry": "Bu (⊥ b)", "relative_intensity": 23, "raman_active": false, "kinetic_energy": "O 68%, P 32%", "motion": "stretches P–O"}, {"frequency_cm-1": 1042, "symmetry": "Bg", "relative_intensity": null, "raman_active": true, "kinetic_energy": "O 68%, P 31%", "motion": "stretches P–O"}, {"frequency_cm-1": 1052, "symmetry": "Ag", "relative_intensity": null, "raman_active": true, "kinetic_energy": "O 72%, P 28%", "motion": "stretches P–O"}, {"frequency_cm-1": 1064, "symmetry": "Au (∥ b)", "relative_intensity": 4, "raman_active": false, "kinetic_energy": "O 75%, P 25%", "motion": "stretches P–O"}, {"frequency_cm-1": 1071, "symmetry": "Bu (⊥ b)", "relative_intensity": 87, "raman_active": false, "kinetic_energy": "O 69%, P 30%", "motion": "stretches P–O"}, {"frequency_cm-1": 1099, "symmetry": "Au (∥ b)", "relative_intensity": 9, "raman_active": false, "kinetic_energy": "O 79%, P 21%", "motion": "stretches P–O"}, {"frequency_cm-1": 1104, "symmetry": "Bg", "relative_intensity": null, "raman_active": true, "kinetic_energy": "O 69%, P 31%", "motion": "stretches P–O"}, {"frequency_cm-1": 1114, "symmetry": "Ag", "relative_intensity": null, "raman_active": true, "kinetic_energy": "O 74%, P 26%", "motion": "stretches P–O"}, {"frequency_cm-1": 1135, "symmetry": "Bu (⊥ b)", "relative_intensity": 13, "raman_active": false, "kinetic_energy": "O 79%", "motion": "stretches P–O"}, {"frequency_cm-1": 1141, "symmetry": "Bg", "relative_intensity": null, "raman_active": true, "kinetic_energy": "O 77%", "motion": "stretches P–O"}, {"frequency_cm-1": 1153, "symmetry": "Au (∥ b)", "relative_intensity": 36, "raman_active": false, "kinetic_energy": "O 78%", "motion": "stretches P–O"}, {"frequency_cm-1": 1157, "symmetry": "Ag", "relative_intensity": null, "raman_active": true, "kinetic_energy": "O 81%", "motion": "stretches P–O"}, {"frequency_cm-1": 1192, "symmetry": "Bu (⊥ b)", "relative_intensity": 32, "raman_active": false, "kinetic_energy": "O 80%", "motion": "stretches P–O"}, {"frequency_cm-1": 1203, "symmetry": "Bg", "relative_intensity": null, "raman_active": true, "kinetic_energy": "O 66%, P 29%", "motion": "stretches P–O"}, {"frequency_cm-1": 1206, "symmetry": "Au (∥ b)", "relative_intensity": 39, "raman_active": false, "kinetic_energy": "O 63%, P 37%", "motion": "stretches P–O"}, {"frequency_cm-1": 1208, "symmetry": "Ag", "relative_intensity": null, "raman_active": true, "kinetic_energy": "O 63%, P 37%", "motion": "stretches P–O"}, {"frequency_cm-1": 1213, "symmetry": "Ag", "relative_intensity": null, "raman_active": true, "kinetic_energy": "O 63%, P 37%", "motion": "stretches P–O"}, {"frequency_cm-1": 1218, "symmetry": "Bu (⊥ b)", "relative_intensity": 1, "raman_active": false, "kinetic_energy": "O 61%, P 39%", "motion": "stretches P–O"}, {"frequency_cm-1": 1220, "symmetry": "Bg", "relative_intensity": null, "raman_active": true, "kinetic_energy": "O 66%, P 32%", "motion": "stretches P–O"}, {"frequency_cm-1": 1222, "symmetry": "Bu (⊥ b)", "relative_intensity": 14, "raman_active": false, "kinetic_energy": "O 63%, P 35%", "motion": "stretches P–O"}, {"frequency_cm-1": 1235, "symmetry": "Au (∥ b)", "relative_intensity": 36, "raman_active": false, "kinetic_energy": "O 61%, P 39%", "motion": "stretches P–O"}, {"frequency_cm-1": 1237, "symmetry": "Bg", "relative_intensity": null, "raman_active": true, "kinetic_energy": "O 70%, P 24%", "motion": "stretches P–O"}, {"frequency_cm-1": 1264, "symmetry": "Au (∥ b)", "relative_intensity": 0, "raman_active": false, "kinetic_energy": "O 81%, P 18%", "motion": "stretches P–O"}, {"frequency_cm-1": 1273, "symmetry": "Ag", "relative_intensity": null, "raman_active": true, "kinetic_energy": "O 78%, P 21%", "motion": "stretches P–O"}]}, "structure": {"cell": {"a": 16.93, "b": 4.91, "c": 12.22, "beta": 103.63}, "sites": [["Ni", "8f", 0.2476, 0.1498, 0.129], ["Si", "4e", 0, 0.8385, 0.25], ["P", "8f", 0.1267, 0.3683, 0.6365], ["P", "8f", 0.1365, 0.1663, 0.4158], ["O", "8f", 0.0456, 0.353, 0.6776], ["O", "8f", 0.0642, 0.0299, 0.3318], ["O", "8f", 0.0955, 0.2172, 0.5186], ["O", "8f", 0.1442, 0.3404, 0.1201], ["O", "8f", 0.1544, 0.4305, 0.3678], ["O", "8f", 0.1946, 0.1968, 0.7073], ["O", "8f", 0.2056, 0.0318, 0.9553]], "relaxed_in": "r²SCAN+U (U = 2.4 eV on Ni)", "starting_structure": "a measured one from the Crystallography Open Database"}, "ground_state": {"method": "r²SCAN+U", "program": "dft", "energy_above_hull_meV_per_atom": 0, "magnetic_order": "antiferromagnetic"}, "notes_on_the_results": {"notes": ["The second strongest line, at 1071 cm⁻¹, is 87% as strong as the strongest, so a small error could make them change places.", "The Born charges, as means over directions and each element's atoms, are 2.19 for Ni, 3.89 for Si, 3.75 for P and −1.66 for O. A line's dipole needn't follow from the mean Born charges, since their principal values run from −3.72 to −0.98 for O."]}, "run_times": {"this_property": ["r²SCAN+U finite-difference Γ-point phonons with their ground state (42 atoms, 25 k-points, spin-polarised): 2.3 h on 16 vCPUs (AMD EPYC).", "r²SCAN+U single point with Berry-phase polarisation, 64 runs (42 atoms, 50 k-points, spin-polarised): 3.2 to 10 min each on 16 vCPUs, summing to 5.7 h.", "HSE06 single point (42 atoms, 9 k-points, spin-polarised): 62 s on 16 vCPUs (AMD EPYC).", "HSE06 DFPT permittivity and Born charges with their ground state (42 atoms, 9 k-points, spin-polarised): 32 min on 32 vCPUs (AMD EPYC).", "Together these used 146 vCPU-hours."]}}